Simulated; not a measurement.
{"formula": "La6AuIn3", "space_group": "Pnnm", "property": "plasma frequency and Fermi velocity", "method": {"name": "r²SCAN", "program": "The DFT code and BoltzTraP2 26.3.1", "known_error": "In our tests on 28 metals, its plasma frequencies missed the measured ones by 13% in the median and were mostly too high, most of all in the magnets Fe and FeSn, at 1.7 and 2.6 times the measured."}, "notes": ["BoltzTraP2 interpolated the bands from 1008 irreducible k-points. The sums over the Fermi surface are at 300 K, without spin–orbit coupling. The plasma frequency is Drude's, unscreened. All electrons are taken to have one mean free path λ, which isn't calculated. Correlations that make electrons heavier are left out."], "structure": {"cell": {"a": 9.734, "b": 11.862, "c": 5.635}, "sites": [["La", "4g", -0.0001, 0.2395, 0], ["La", "4g", 0.3298, 0.9481, 0], ["La", "4g", 0.3372, 0.559, 0], ["Au", "2a", 0, 0, 0], ["In", "2c", 0, 0.5, 0], ["In", "4g", 0.3334, 0.2514, 0]], "relaxed_in": "r²SCAN", "starting_structure": "a calculated one from the Alexandria database"}, "values": {"plasma_frequency_eV": 1.44, "rms_fermi_velocity_1e5_m_per_s": 2.02, "resistivity_times_mean_free_path_1e-16_ohm_m2": 52.9, "lowest_plasma_frequency_eV": 1.38, "highest_plasma_frequency_eV": 1.49, "resistivity_times_mean_free_path_along_best_axis_1e-16_ohm_m2": 49.0, "resistivity_times_mean_free_path_along_worst_axis_1e-16_ohm_m2": 55.4}, "ground_state": {"method": "r²SCAN", "program": "dft", "energy_above_hull_meV_per_atom": 84, "magnetic_order": "none"}, "notes_on_the_results": {"notes": ["The plasma frequency is 1.49 eV along a, 1.44 along b and 1.38 along c, with a root mean square of 1.44. On their own k-mesh, these sums have 0.63 states per eV and atom at the Fermi level.", "The resistivity times λ is 49.0 × 10⁻¹⁶ Ω m² along a, 54.8 along c and 55.4 along b, with a harmonic mean of 52.9."]}, "run_times": {"this_property": ["r²SCAN single point with band energies, 9 runs (20 atoms, 72 k-points): from 27 s (bands at 30 k-points) to 3.7 min (bands at 1,008 k-points) on 16 vCPUs (Intel Xeon), summing to 21 min.", "BoltzTraP2, band interpolation and Boltzmann transport, 5 runs (20 atoms, 12 bands): from 3 s (69 irreducible k-points) to 11 s (1,008 irreducible k-points) on 4 vCPUs (AMD EPYC), summing to 26 s.", "Together these used 5.6 vCPU-hours."]}}